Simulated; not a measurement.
{"title": "On MgCl₂(10-14), one Mg atom takes 1 SMe₂", "sort": "ligand addition", "process": "A model of a step in thermal atomic layer etching. Materials and reagents are varied systematically, so this pair needn't be a known or workable etch.", "surface": "MgCl₂(10-14). The reacting atom is one of the top Mg atoms, chosen for its low coordination. It starts with 5 Cl as neighbours, of which no Cl is terminal.", "notation": "Each energy is that of its equation's right side less the left, so it's negative where energy is released. What isn't in square brackets is a gas. SMe₂ is dimethyl sulfide.", "series": [{"series": "On chlorides, heavier halides and chlorinated surfaces, a metal atom takes 1 SMe₂", "what_changes": "the surface", "here": "MgCl₂(10-14)"}, {"series": "On the (10-14) face of a dichloride of the CdCl₂ type, a metal atom takes 1 SMe₂", "what_changes": "the compound", "here": "MgCl₂"}, {"series": "On MgCl₂(10-14), one Mg atom takes 1 of a neutral base", "what_changes": "the ligand", "here": "SMe₂"}, {"series": "On MgCl₂(10-14), one Mg atom takes one SMe₂ after another", "what_changes": "their number", "here": 1}], "method": {"slab": "The slab was cut from the crystal, at r²SCAN+rVV10's lattice, as a stoichiometric and nonpolar one whose ending the learned potential PET-MAD chose. Both its sides were relaxed in r²SCAN+rVV10 before its lowest atoms were held. For this record DFT relaxed all but the 18 held atoms of the slab's 72 (Mg₂₄Cl₄₈), in a periodic cell of 13.03 by 13.03 Å at 113° (1.56 nm²) that is 27.5 Å high.", "dft": "Plane-wave PAW DFT in our DFT code, with a cutoff of 570 eV (around which the plane waves fade out), the Γ point alone, Gaussian smearing of 0.02 eV and a dipole correction. Each gas is one molecule in a box, at the same cutoff. Structures were converged on r²SCAN+rVV10's own forces, to 0.03 eV/Å unless a doubt says otherwise, by our optimiser, in which a learned potential only chooses the next point. Each energy is then a single point with a search for lower electronic states, magnetic ones included. The values in HSE06-D3(BJ), rev-vdW-DF2, RPBE and ωB97M-V are such single points on r²SCAN+rVV10's structures, and not those methods' own minima or saddles. RPBE has no dispersion term, so can put a state that dispersion binds, as it does a large adsorbed molecule, far too high.", "search": "Each changed surface was searched with the potential PET-MAD-S 1.6, learned from r²SCAN without spin, with D3(BJ) added, in 144 to 480 relaxations from random starts, short hot dynamics, ligands placed anew and hops of anions. Only forms in which every ligand is whole and bonded to the reacting atom, and no other metal atom has moved by over 1.6 Å, were counted. Those counts include a deeper search, from new starts and with more moves of anions, for the surface without its Mg atom and 2 Cl. The vacancy was also searched without the limit on moves, which gained 0.1 eV at most. Molecules' shapes and spins were searched with the learned potential OrbMol-v2. DFT relaxed the lowest one or few of each, and its own lowest is given. A lower form may exist.", "crystal": "The bulk crystal is MgCl₂ in the space group R-3m, relaxed in r²SCAN+rVV10, with a 7×7×7 mesh of k-points."}, "known_errors": ["This sort of step hasn't been checked against measurements on surfaces.", "A search with twice the effort and another seed led DFT to a form of one of the changed surfaces over 0.1 eV lower in 11 of 46 repeated cases (by up to 1.33 eV). Those repeats were made without any deeper search. On halides, slabs with 1.5 to 2.1 times the atoms changed 12 cases' energies by 0.076 eV on average (2.1% of their mean size), and by at most 0.22. VASP, on the same structures and where it found the same total moments, changed 26 cases' energies by 0.035 eV on average (1.3% of their mean size), and by at most 0.18. A finer k-mesh changed 24 cases' energies by 0.007 eV on average (0.2% of their mean size), and by at most 0.08.", "With two or more ligands on the atom, one search alone can miss a far lower form. ", "Molecules and crystals passed our check of the changes between like cases, against measured or tabulated enthalpies, which include the vibrations that these energies lack. r²SCAN+rVV10's mean errors, with their shares of the enthalpies' mean size, were 0.17 eV (5%) for 19 sublimations of halides, 0.10 eV (9%) for 13 gaseous dimers and adducts, 0.31 eV (33%) for 9 gas reactions that each exchange two to four F for Cl (half of it from InF₃ alone) and 0.33 eV (35%) for 4 reactions that form gaseous acetylacetonates. In the first two groups its values mostly lie above the enthalpies. On r²SCAN+rVV10's structures the four shares were 4, 8, 50 and 52% in HSE06-D3(BJ); 11, 10, 39 and 46% in rev-vdW-DF2; 43, 42, 41 and 53% in RPBE; 4, 5, 35 and 24% in ωB97M-V.", "Energies are electronic ones, extrapolated to no smearing, with no zero-point, thermal or entropy terms and no spin–orbit coupling. They hold for this slab and coverage, and the slab's size wasn't varied for this case.", "These are differences between minima. No barrier was calculated, nor any decomposition of the ligands, and each gas is the one written molecule, though some would condense or form larger ones."], "values": [{"quantity": "energy to take up the last ligand", "definition": "[the starting surface] + SMe₂ → [the surface with 1 SMe₂ on its Mg atom]", "eV": {"r²SCAN+rVV10": -0.92, "HSE06-D3(BJ)": -0.96, "rev-vdW-DF2": -0.84, "RPBE": -0.3, "ωB97M-V": -0.93}, "agreement": "The 4 methods with dispersion agree on the sign, and span 0.12 eV, or 13% of r²SCAN+rVV10's value. RPBE, without dispersion, has the same sign as r²SCAN+rVV10."}, {"quantity": "energy for the atom to leave with its ligands", "definition": "[the surface with 1 SMe₂ on its Mg atom] → [the surface without its Mg atom and 2 Cl] + MgCl₂(SMe₂)", "eV": {"r²SCAN+rVV10": 3.26, "HSE06-D3(BJ)": 3.41, "rev-vdW-DF2": 2.98, "RPBE": 1.57, "ωB97M-V": 3.36}, "agreement": "The 4 methods with dispersion agree on the sign, and span 0.43 eV, or 13% of r²SCAN+rVV10's value. RPBE, without dispersion, has the same sign as r²SCAN+rVV10."}, {"quantity": "energy for the atom to leave as its plain halide", "definition": "[the starting surface] → [the surface without its Mg atom and 2 Cl] + MgCl₂", "eV": {"r²SCAN+rVV10": 3.39, "HSE06-D3(BJ)": 3.48, "rev-vdW-DF2": 3.07, "RPBE": 1.98, "ωB97M-V": 3.39}, "agreement": "The 4 methods with dispersion agree on the sign, and span 0.41 eV, or 12% of r²SCAN+rVV10's value. RPBE, without dispersion, has the same sign as r²SCAN+rVV10."}, {"quantity": "energy of the whole removal from this site", "definition": "[the starting surface] + SMe₂ → [the surface without its Mg atom and 2 Cl] + MgCl₂(SMe₂)", "eV": {"r²SCAN+rVV10": 2.34, "HSE06-D3(BJ)": 2.45, "rev-vdW-DF2": 2.14, "RPBE": 1.27, "ωB97M-V": 2.42}, "agreement": "The 4 methods with dispersion agree on the sign, and span 0.31 eV, or 13% of r²SCAN+rVV10's value. RPBE, without dispersion, has the same sign as r²SCAN+rVV10."}, {"quantity": "energy of the whole removal from the bulk crystal", "definition": "[one Mg atom's share of the bulk crystal] + SMe₂ → MgCl₂(SMe₂)", "eV": {"r²SCAN+rVV10": 1.66, "HSE06-D3(BJ)": 1.75, "rev-vdW-DF2": 1.49, "RPBE": 0.81, "ωB97M-V": 1.73}, "agreement": "The 4 methods with dispersion agree on the sign, and span 0.26 eV, or 16% of r²SCAN+rVV10's value. RPBE, without dispersion, has the same sign as r²SCAN+rVV10."}], "states": {"about": "All of these are r²SCAN+rVV10's, unless a key names another method. An atom's number is its place in the cell, and a bonded neighbour is any atom within about 1.3 times the sum of the covalent radii. A slab's gap and edges are those of the whole thin slab at its k-points, surface states and underside included, so they aren't the material's own. Where a molecule has no bound empty level, its LUMO is a state of its box. The dipole is the whole cell's, and is positive where its positive end is on top. Numbers differ from state to state. Positions are those of the reacting atom, its ligands and their bonded neighbours, or of the atoms around a vacancy, with the vacuum along +z.", "each": [{"state": "the starting surface", "formula": "Mg₂₄Cl₄₈", "bonded_neighbours_Å": {"Mg24": "Cl66 2.39, Cl61 2.39, Cl48 2.44, Cl58 2.56, Cl59 2.56"}, "bonds_that_tie_it_to_the_surface_Å": {"Mg24": [2.39, 2.39, 2.44, 2.56, 2.56]}, "bader_charges_e": {"Mg24": 1.74}, "gap_eV": {"r²SCAN+rVV10": 6.11, "HSE06-D3(BJ)": 6.69}, "band_edges_from_the_vacuum_eV": {"r²SCAN+rVV10": {"highest_filled": -7.84, "lowest_empty": -1.73}, "HSE06-D3(BJ)": {"highest_filled": -8.43, "lowest_empty": -1.74}}, "dipole_e_Å": 0.01, "positions_Å": "Mg24 9.83 1.74 13.87; Cl48 9.98 1.96 11.45; Cl58 9.31 4.24 13.98; Cl59 12.34 2.24 13.98; Cl61 10.53 -0.49 14.39; Cl66 7.51 1.51 14.39"}, {"state": "the surface with 1 SMe₂ on its Mg atom", "formula": "Mg₂₄C₂H₆SCl₄₈", "other_starts_relaxed_by_dft_lie_higher_by_eV": [0.0, 0.02], "bonded_neighbours_Å": {"Mg24": "Cl66 2.43, Cl61 2.43, Cl48 2.57, Cl58 2.60, Cl59 2.61, S73 2.63"}, "bonds_that_tie_it_to_the_surface_Å": {"Mg24": [2.43, 2.43, 2.57, 2.6, 2.61]}, "ligands'_bonds_to_metal_atoms_Å": ["SMe₂: S73–Mg24 2.63"], "rise_from_its_starting_place_Å": 0.34, "bader_charges_e": {"Mg24": 1.73, "S73": -0.11, "sum over the ligands": 0.02}, "gap_eV": {"r²SCAN+rVV10": 5.19, "HSE06-D3(BJ)": 5.77}, "band_edges_from_the_vacuum_eV": {"r²SCAN+rVV10": {"highest_filled": -6.41, "lowest_empty": -1.22}, "HSE06-D3(BJ)": {"highest_filled": -7.0, "lowest_empty": -1.22}}, "dipole_e_Å": 0.46, "positions_Å": "Mg24 9.93 1.89 14.21; Cl48 10.00 1.98 11.64; Cl58 9.26 4.39 13.97; Cl59 12.50 2.26 13.96; Cl61 10.59 -0.44 14.45; Cl66 7.53 1.57 14.41; S73 10.28 2.56 16.73; C74 11.27 4.07 16.76; C75 11.49 1.40 17.39; H76 10.65 4.88 16.38; H77 12.15 3.97 16.13; H78 11.55 4.29 17.79; H79 11.05 0.41 17.34; H80 11.71 1.66 18.43; H81 12.41 1.43 16.80"}, {"state": "SMe₂", "formula": "C₂H₆S", "bader_charges_e": {"S1": 0.01}}, {"state": "the surface without its Mg atom and 2 Cl", "formula": "Mg₂₃Cl₄₆", "bonded_neighbours_Å": {"Cl46": "Mg20 2.39, Mg17 2.39", "Cl63": "Mg23 2.30, Mg17 2.50", "Cl57": "Mg15 2.29, Mg20 2.50", "Mg17": "Cl46 2.39, Cl63 2.50, Cl49 2.51, Cl56 2.58, Cl44 2.59, Cl32 2.61", "Mg23": "Cl63 2.30, Cl62 2.34, Cl56 2.39, Cl54 2.40", "Mg15": "Cl57 2.29, Cl59 2.34, Cl47 2.39, Cl58 2.40", "Cl56": "Mg23 2.39, Mg14 2.50, Mg17 2.58", "Mg14": "Cl44 2.46, Cl31 2.47, Cl40 2.47, Cl56 2.50, Cl41 2.53, Cl54 2.54"}, "gap_eV": {"r²SCAN+rVV10": 5.61, "HSE06-D3(BJ)": 6.21}, "dipole_e_Å": 0.23, "positions_Å": "Mg14 6.40 6.47 11.41; Mg15 13.34 -0.01 13.90; Mg17 9.42 4.27 11.63; Mg23 6.79 4.21 13.86; Cl46 9.98 1.95 11.47; Cl56 6.86 4.01 11.48; Cl57 12.39 2.07 14.11; Cl63 9.07 4.16 14.10"}, {"state": "MgCl₂(SMe₂)", "formula": "MgC₂H₆SCl₂", "bonded_neighbours_Å": {"Mg1": "Cl2 2.21, Cl3 2.21, S4 2.52"}, "bader_charges_e": {"Mg1": 1.7, "Cl2": -0.86, "Cl3": -0.86, "S4": -0.14}, "homo_lumo_gap_eV": {"r²SCAN+rVV10": 5.98, "HSE06-D3(BJ)": 6.51}, "positions_Å": "Mg1 8.05 10.33 8.61; Cl2 8.30 10.73 10.77; Cl3 8.39 10.90 6.51; S4 7.05 8.01 8.50; C5 7.82 7.15 9.89; C6 7.88 7.26 7.08; H7 8.91 7.22 9.84; H8 7.51 6.10 9.88; H9 7.47 7.64 10.79; H10 7.57 7.82 6.21; H11 8.96 7.33 7.18; H12 7.57 6.22 6.99"}, {"state": "MgCl₂", "formula": "MgCl₂", "bonded_neighbours_Å": {"Mg1": "Cl3 2.17, Cl2 2.17"}, "bader_charges_e": {"Mg1": 1.7, "Cl3": -0.85}}]}, "run_times": ["r²SCAN+rVV10 relaxation in our DFT code, with the learned potential PET-MAD choosing the steps, 6 runs (69 to 81 atoms): 32 to 310 s each on 16 vCPUs (AMD EPYC, Intel Xeon).", "r²SCAN+rVV10 single point in our DFT code, with a search for lower electronic states, 6 runs (69 to 81 atoms): 41 to 112 s each on 16 vCPUs (AMD EPYC, AMD EPYC 9755).", "search for low forms with the learned potential PET-MAD and D3(BJ), 5 runs (69 to 81 atoms): 631 to 1,214 s each on 16 vCPUs (AMD EPYC, Intel Xeon).", "search for low forms with the learned potential PET-MAD and D3(BJ) (72 atoms): 711 s on 32 vCPUs (AMD EPYC).", "rev-vdW-DF2 single point in our DFT code, with a search for lower electronic states, 4 runs (69 to 81 atoms): 30 to 67 s each on 16 vCPUs (AMD EPYC).", "RPBE single point in our DFT code, with a search for lower electronic states, 4 runs (69 to 81 atoms): 20 to 53 s each on 16 vCPUs (AMD EPYC, AMD EPYC 9755).", "HSE06-D3(BJ) single point in our DFT code, with a search for lower electronic states, 3 runs (69 to 72 atoms): 12 to 16 s each on one H200.", "ωB97M-V single point in our DFT code, with a search for lower electronic states, 3 runs (69 to 72 atoms): 26 to 29 s each on one H200.", "HSE06-D3(BJ) single point in our DFT code, with a search for lower electronic states (81 atoms): 14 s on one H100.", "ωB97M-V single point in our DFT code, with a search for lower electronic states (81 atoms): 38 s on one H100.", "search for a molecule's low forms with the learned potential OrbMol-v2, 3 runs (3 to 12 atoms): 8 to 30 s each on 8 vCPUs (AMD EPYC, Intel Xeon).", "r²SCAN+rVV10 relaxation of a molecule in our DFT code, with the learned potential OrbMol-v2 choosing the steps, 3 runs (3 to 12 atoms): 14 to 57 s each on 16 vCPUs (AMD EPYC, Intel Xeon).", "r²SCAN+rVV10 single point of a molecule in our DFT code, with a search for lower electronic states, 3 runs (3 to 12 atoms): 36 to 76 s each on 8 vCPUs (AMD EPYC, AMD EPYC 9755).", "rev-vdW-DF2 single point of a molecule in our DFT code, with a search for lower electronic states, 3 runs (3 to 12 atoms): 22 to 48 s each on 8 vCPUs (AMD EPYC, AMD EPYC 9755).", "RPBE single point of a molecule in our DFT code, with a search for lower electronic states, 3 runs (3 to 12 atoms): 12 to 24 s each on 8 vCPUs (AMD EPYC, AMD EPYC 9755).", "HSE06-D3(BJ) single point of a molecule in our DFT code, with a search for lower electronic states, 2 runs (3 to 9 atoms): 25 to 29 s each on 8 vCPUs (AMD EPYC).", "ωB97M-V single point of a molecule in our DFT code, with a search for lower electronic states, 2 runs (3 to 9 atoms): 52 to 81 s each on 8 vCPUs (AMD EPYC).", "HSE06-D3(BJ) single point of a molecule in our DFT code, with a search for lower electronic states (12 atoms): 11 s on one H100.", "ωB97M-V single point of a molecule in our DFT code, with a search for lower electronic states (12 atoms): 20 s on one H100.", "r²SCAN+rVV10 single point of the bulk crystal in our DFT code, with a search for lower electronic states (3 atoms): 4 s on 16 vCPUs (AMD EPYC).", "rev-vdW-DF2 single point of the bulk crystal in our DFT code, with a search for lower electronic states (3 atoms): 4 s on 16 vCPUs (AMD EPYC).", "RPBE single point of the bulk crystal in our DFT code, with a search for lower electronic states (3 atoms): 4 s on 16 vCPUs (AMD EPYC).", "HSE06-D3(BJ) single point of the bulk crystal in our DFT code, with a search for lower electronic states (3 atoms): 69 s on 16 vCPUs (AMD EPYC).", "ωB97M-V single point of the bulk crystal in our DFT code, with a search for lower electronic states (3 atoms): 16 s on one H200."]}